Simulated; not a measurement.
{"material": "amorphous Si₆₅La₃₅ oxynitride with 65% N", "nominal_atomic_percent": {"La": 14.72, "N": 37.66, "O": 20.28, "Si": 27.34}, "how_its_cells_were_made": "The learned potential PET-MAD-S 1.6 cooled 6 melts of about 100 atoms (starting temperature 3500 to 4100 K) at 77 to 91 K/ps, with its pressure corrected to DFT's, to 45% of their starting temperature, and then to 300 K in a few ps. VASP, in r²SCAN+rVV10 without spin, then relaxed each glass's atoms and volume at 0 K. Springs kept the hot anions from pairing. So fast a quench leaves more disorder than a real glass has, and the composition may really crystallise or unmix.", "cells": 6, "density": {"method": "The volume that VASP's r²SCAN+rVV10 gave after the learned potential's quench.", "known_error": "It was 4% from the measured density (root mean square) in 45 oxide glasses and dense films.", "g_per_cm3": 4.44}, "thermal_conductivity": {"method": "Calculated by the harmonic theory of Allen and Feldman, in r²SCAN+rVV10 without spin, by our plane-wave PAW DFT code. That relaxed each cell's atoms again at its volume, to 0.003 eV/Å, and found its force constants by perturbation theory, at 500 eV and Γ. They were interpolated to 4×4×4 wavevectors, with the long-ranged forces of the Born charges. A mode's diffusivity sums its couplings to the others by the heat flux, and we gave that sum's delta function a Gaussian's standard deviation of 1.4 to 1.5 meV, which is four spacings of the lower half of the modes. The modes have Bose–Einstein statistics, and the structure is frozen at every temperature. Anharmonicity, the long free paths of sound waves, any electrons' heat and a film's interfaces are left out.", "known_error": "It usually reads low, and it failed its check on films. For about 55 bulk oxide glasses at room temperature, it gave a median 0.8 of the measured value, and 0.65 to 1.1 for eight in ten. About a quarter of those were measured as diffusivities, which we multiplied by our own heat capacities. For 19 oxide and nitride films the median was 0.8 too, but that range was 0.5 to 1.6, and it predicted the changes between one laboratory's films no better than assuming none. In–Zn and In–Ga–Zn oxides read 0.45 to 0.75, and no oxide of Hf or Zr could be checked. Other temperatures are nearly unchecked, and the cold values can be much lower still, as Si₃N₄'s was at 100 K.", "numerical_tests": "In tests on three to fourteen oxide cells each, other k-points, a higher cutoff or HSE06 moved the value at 300 K by under 2%. Twice the atoms moved Al₂O₃'s by 2%, and SiO₂'s by −1 ± 8%. VASP's force constants, with our own sum, agreed within 3% in two cells.", "cautions": ["Some of these results are doubtful; see the notes after them."], "at_300_k_w_per_m_k": 0.72, "its_standard_error_over_the_cells": 0.01, "by_cell_at_300_k_w_per_m_k": {"1": 0.685, "2": 0.718, "3": 0.745, "4": 0.766, "5": 0.699, "6": 0.706}, "thermal_diffusivity_at_300_k_mm2_per_s": 0.367, "by_temperature_w_per_m_k": {"100 K": 0.332, "150 K": 0.474, "200 K": 0.58, "250 K": 0.66, "300 K": 0.72, "400 K": 0.8, "500 K": 0.849, "600 K": 0.879}, "notes_on_the_results": {"cautions": ["In cell 3, some interpolated modes away from Γ are imaginary, and are left out."]}}, "minimum_thermal_conductivity": {"method": "Cahill and Pohl's formula, for comparison, with the speeds of sound from Voigt's averages of VASP's r²SCAN+rVV10 elastic constants. For those a learned potential proposed how the ions follow a strain.", "known_error": "For about 75 oxides and nitrides, the value at 300 K was a median 1.0 times the measured one, and 0.7 to 1.6 for eight in ten. Such cells' Young's moduli average about a fifth under the measured ones, so the speeds are probably a tenth low.", "longitudinal_and_transverse_speeds_km_per_s": [5.91, 3.15], "at_300_k_w_per_m_k": 1.0, "at_high_temperature_w_per_m_k": 1.2}, "thermodynamics": {"method": "Our harmonic sums over the same r²SCAN+rVV10 modes of our DFT code, at constant volume.", "known_error": "They weren't checked against measurements. They leave out anharmonicity, expansion, the glass transition and the configurational entropy.", "heat_capacity_j_per_g_k": {"100 K": 0.169, "150 K": 0.256, "200 K": 0.33, "250 K": 0.392, "300 K": 0.442, "400 K": 0.515, "500 K": 0.562, "600 K": 0.592}, "vibrational_entropy_at_300_k_j_per_k_and_mole_of_atoms": 16.3, "zero_point_energy_mev_per_atom": 90.0}, "vibrations": {"method": "Our sums over the same harmonic r²SCAN+rVV10 modes and Allen–Feldman diffusivities of our DFT code, with the cells pooled. A participation ratio is 1 where all atoms share a mode's energy equally.", "known_error": "They weren't checked against measurements. In four cells of various glasses, VASP's wavenumbers agreed within about 5 cm⁻¹ (root mean square). So small a cell describes the lowest band poorly, and overstates a localised mode's participation ratio.", "columns": ["per cent of the modes", "their mean diffusivity in mm²/s", "per cent of the conductivity at 300 K", "their mean participation ratio at Γ", "per cent of the infrared intensity at Γ, by the Born charges of every cell"], "by_wavenumber_per_cm": {"0 to 100": [8.5, 0.535, 18.9, 0.12, 1.1], "100 to 200": [13.4, 0.397, 21.4, 0.26, 5.9], "200 to 300": [12.2, 0.418, 19.0, 0.43, 4.5], "300 to 400": [12.0, 0.385, 15.4, 0.43, 4.7], "400 to 500": [11.7, 0.354, 12.0, 0.41, 9.2], "500 to 600": [8.2, 0.267, 5.4, 0.34, 7.3], "600 to 700": [6.4, 0.173, 2.2, 0.24, 7.1], "700 to 800": [7.4, 0.179, 2.1, 0.23, 15.1], "800 to 900": [7.8, 0.187, 1.8, 0.17, 20.9], "900 to 1000": [6.4, 0.195, 1.2, 0.15, 13.0], "1000 to 1100": [4.2, 0.174, 0.5, 0.08, 8.4], "1100 to 1200": [1.5, 0.077, 0.1, 0.04, 1.9], "1200 to 1300": [0.3, 0.023, 0.0, 0.02, 0.8]}}, "dielectric_response": {"method": "Perturbation theory in r²SCAN+rVV10 by our DFT code, on a shifted 2×2×2 mesh, with the ions' part from the harmonic modes at Γ. One soft mode can dominate that part in a cell, so these are medians over every cell.", "known_error": "These weren't themselves checked against measurements. In 356 oxide cells both constants were a median 2% above those of a method in VASP, whose static constant erred by about 25% against measured oxides. That one was 1.6 to 1.8 times too high for five of nine films with much La or Zr, and only 0.4 to 0.6 of the four highest measured constants, those of Nb₂O₅, SrTa₂O₆, LaLuO₃ and a bismuth borate.", "electronic_dielectric_constant": 4.31, "static_dielectric_constant": 16.1, "mean_born_charges_e": {"La": 4.06, "N": -2.64, "O": -2.27, "Si": 3.13}}, "run_times": ["r²SCAN+rVV10 relaxation, perturbation theory with a field and Allen–Feldman sums in our DFT code, 6 runs (95 to 102 atoms): 348 to 490 s each on 16 vCPUs (AMD EPYC)."]}